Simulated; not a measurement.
{"series": "the passivants of one O vacancy (at O254, a vacancy of O) in a stack of amorphous Al₂O₃ on β-Ga₂O₃(-201), by the passivant", "what_changes": "the passivant", "about": "These values are gathered from the members' own records, and the series may have further members that aren't given here. A pair of members is compared in the methods that have both. The methods disagree on it if two put it in opposite orders, each by more than any stated margin, and it's otherwise too close to tell if one is within that margin. Signs are counted likewise. A percentage is null where the mean size is within the margin. Agreement between methods doesn't show that they're right.", "quantities": [{"quantity": "the binding energy against the free atoms or radicals, in eV, with the Fermi level at mid-gap in β-Ga₂O₃", "methods_and_checks": ["Plane-wave PAW DFT, with waves that fade out about a cutoff of 510 eV and end at 561, the one k-point (¼, ¼, ¼) and 0.01 eV of Gaussian smearing. The meta-GGA r²SCAN and the screened hybrid HSE06 each relaxed all the atoms, at a fixed lattice. The learned potential PET-MAD proposed the forms. Each defect is in its lowest held charge, and a group such as OH is whole unless a note says otherwise. A layer's band edges are calculated apart, in the same functional on a k-mesh, and lined up by the potential at its inner atoms. They are the bulk material's, and lack a thin layer's confinement, though a monolayer's are those of the lone sheet. A crystal's have r²SCAN's shift from spin–orbit coupling, which nothing else has, and a glass's lie in the tails of its bands. Against 10 measured activation energies of H₂'s reaction with dangling bonds and of the H's loss, with zero-point terms, HSE06 was 0.35 eV off on average (16% of their size). That missed our marks, but beat predicting no change between like cases. The others' mean misses were: HISS 0.36 eV (17%), r²SCAN 0.39 eV (18%). At the Si and Ge of a channel, its barriers counted from H₂ in the gas were on average 0.33 eV too low (21%), and its energies to free an H atom 0.48 eV too high (18%). Some of the measured barriers count from H₂ dissolved in the oxide, which could move that first error by 0.1 eV (6%) either way. Those are all in Si, SiGe, SiC or SiO₂, and no other material's, passivant's or step's energy was checked. r²SCAN's anharmonic X–H stretches were on average 2.6% from 12 measured ones, some of them on free surfaces. That failed our check, as it did no better between like cases than predicting no change. Against 10 measured levels of dangling bonds at Si and SiC under SiO₂, HSE06 was 0.58 eV off on average (28% of the gap). That failed our check, as it did no better between like cases than predicting no change. On Si its +1/0 levels were on average 0.31 eV too low (28%), and its 0/−1 levels 0.13 eV too high (12%). On SiC those of a C adatom over a second-layer C, which may not be the measured centre, were 2.01 eV too high (62%). Against 46 measured levels of main-group defects in bulk crystals, placed in the middle of such stacks' channels, HSE06 gave a value for 43, and was 0.13 eV off on average (7% of the gap). That missed our marks, but beat predicting no change between like cases. Against 24 measured levels of transition metals placed likewise, HSE06 was 0.18 eV off on average (13% of the gap). That passed our check. Against 9 measured levels in insulators, which are less surely assigned, HSE06 gave a value for 7, and was 0.54 eV off on average (8% of the insulator's calculated gap), mostly too low. That missed our marks, but beat predicting no change between like cases. Against 36 measured valence offsets at insulators, HSE06 was 0.73 eV off on average (36% of their size), mostly too low. That missed our marks, but beat predicting no change between like cases. HSE06's isotropic hyperfine couplings were a median of 22% from 9 measured ones. That missed our marks, but beat predicting no change between like cases. For amorphous Al₂O₃ on β-Ga₂O₃(-201), the HSE06 barrier for holes from β-Ga₂O₃ into amorphous Al₂O₃, as a mean over its interfaces, is 0.77 eV (14% of the latter layer's calculated gap) under the median of 3 laboratories' measurements, which span 0.8 eV. On amorphous Al₂O₃ on β-Ga₂O₃(-201): The Al₂O₃ has partly ordered, following the crystal, with its O in five planes, so it is no true glass, though its band edges are taken as the glass's."], "members": [{"member": "2 F", "note": "At mid-gap HSE06 has the charge +2 when bare, and 0 with the passivant. With the passivant: In HSE06 these atoms have left their sites in the clean stack, by up to 2.2 Å: in charge +1 and 0, Al185. The energies and levels of such a charge include that rearrangement.", "HSE06": 7.71, "HISS": 7.83, "r²SCAN": 9.03}, {"member": "2 H", "note": "At mid-gap HSE06 has the charge +2 when bare, and +4 with the passivant. In HSE06's charge +4 the passivant has left the vacancy's neighbours, and bonds only to O248 and O252. That charge's energies and levels are those of the open vacancy with the passivant beside it. In HSE06's charge +3 the passivant has left the vacancy's neighbours, and bonds only to O248 and O252. That charge's energies and levels are those of the open vacancy with the passivant beside it.", "HSE06": 6.53, "HISS": 6.78}, {"member": "F", "note": "At mid-gap HSE06 has the charge +2 when bare, and +1 with the passivant.", "HSE06": 4.48, "HISS": 4.52, "r²SCAN": 5.12}, {"member": "H", "note": "At mid-gap HSE06 has the charge +2 when bare, and +3 with the passivant. In HSE06's charge +3 the passivant has left the vacancy's neighbours, and bonds only to O248. That charge's energies and levels are those of the open vacancy with the passivant beside it. ", "HSE06": 3.9, "HISS": 4.02, "r²SCAN": 3.6}, {"member": "N", "note": "At mid-gap HSE06 has the charge +2 when bare, and 0 with the passivant. In HSE06's charge +3 the passivated vacancy has moved or spread, by the test that the bare one has. Such a charge's energies and levels include that rearrangement. With the passivant: In HSE06 these atoms have left their sites in the clean stack, by up to 3.0 Å: in charge +5, N271 and Al187; in charge +4, N271, Al187 and O267; in charge +3, N271 and O267. The energies and levels of such a charge include that rearrangement. With the passivant: In charge +5 and +2 the atoms ended in different forms in HSE06 and r²SCAN, so part of their difference is one of structure. With the passivant: In HSE06 the far atoms' potential fits the model of charge +5 poorly, so its correction is less sure.", "HSE06": 1.79, "HISS": 1.41, "r²SCAN": 2.65}]}, {"quantity": "the energy that passivation takes up, in eV, with atoms exchanged with their elements and the Fermi level at mid-gap in β-Ga₂O₃"}, {"quantity": "the level +1/0 with the passivant, in eV over the valence edge of β-Ga₂O₃", "methods_and_checks": ["Plane-wave PAW DFT, with waves that fade out about a cutoff of 510 eV and end at 561, the one k-point (¼, ¼, ¼) and 0.01 eV of Gaussian smearing. The meta-GGA r²SCAN and the screened hybrid HSE06 each relaxed all the atoms, at a fixed lattice. The learned potential PET-MAD proposed the forms. Each defect is in its lowest held charge, and a group such as OH is whole unless a note says otherwise. A layer's band edges are calculated apart, in the same functional on a k-mesh, and lined up by the potential at its inner atoms. They are the bulk material's, and lack a thin layer's confinement, though a monolayer's are those of the lone sheet. A crystal's have r²SCAN's shift from spin–orbit coupling, which nothing else has, and a glass's lie in the tails of its bands. Against 10 measured activation energies of H₂'s reaction with dangling bonds and of the H's loss, with zero-point terms, HSE06 was 0.35 eV off on average (16% of their size). That missed our marks, but beat predicting no change between like cases. The others' mean misses were: HISS 0.36 eV (17%), r²SCAN 0.39 eV (18%). At the Si and Ge of a channel, its barriers counted from H₂ in the gas were on average 0.33 eV too low (21%), and its energies to free an H atom 0.48 eV too high (18%). Some of the measured barriers count from H₂ dissolved in the oxide, which could move that first error by 0.1 eV (6%) either way. Those are all in Si, SiGe, SiC or SiO₂, and no other material's, passivant's or step's energy was checked. r²SCAN's anharmonic X–H stretches were on average 2.6% from 12 measured ones, some of them on free surfaces. That failed our check, as it did no better between like cases than predicting no change. Against 10 measured levels of dangling bonds at Si and SiC under SiO₂, HSE06 was 0.58 eV off on average (28% of the gap). That failed our check, as it did no better between like cases than predicting no change. On Si its +1/0 levels were on average 0.31 eV too low (28%), and its 0/−1 levels 0.13 eV too high (12%). On SiC those of a C adatom over a second-layer C, which may not be the measured centre, were 2.01 eV too high (62%). Against 46 measured levels of main-group defects in bulk crystals, placed in the middle of such stacks' channels, HSE06 gave a value for 43, and was 0.13 eV off on average (7% of the gap). That missed our marks, but beat predicting no change between like cases. Against 24 measured levels of transition metals placed likewise, HSE06 was 0.18 eV off on average (13% of the gap). That passed our check. Against 9 measured levels in insulators, which are less surely assigned, HSE06 gave a value for 7, and was 0.54 eV off on average (8% of the insulator's calculated gap), mostly too low. That missed our marks, but beat predicting no change between like cases. Against 36 measured valence offsets at insulators, HSE06 was 0.73 eV off on average (36% of their size), mostly too low. That missed our marks, but beat predicting no change between like cases. HSE06's isotropic hyperfine couplings were a median of 22% from 9 measured ones. That missed our marks, but beat predicting no change between like cases. For amorphous Al₂O₃ on β-Ga₂O₃(-201), the HSE06 barrier for holes from β-Ga₂O₃ into amorphous Al₂O₃, as a mean over its interfaces, is 0.77 eV (14% of the latter layer's calculated gap) under the median of 3 laboratories' measurements, which span 0.8 eV. On amorphous Al₂O₃ on β-Ga₂O₃(-201): The Al₂O₃ has partly ordered, following the crystal, with its O in five planes, so it is no true glass, though its band edges are taken as the glass's."], "members": [{"member": "2 F", "note": "With the passivant: In HSE06 these atoms have left their sites in the clean stack, by up to 2.2 Å: in charge +1 and 0, Al185. The energies and levels of such a charge include that rearrangement.", "HSE06": 0.98, "HISS": 1.48, "TASK": 0.03, "r²SCAN": 0.21}, {"member": "N", "note": "In HSE06's charge +3 the passivated vacancy has moved or spread, by the test that the bare one has. Such a charge's energies and levels include that rearrangement. With the passivant: In HSE06 these atoms have left their sites in the clean stack, by up to 3.0 Å: in charge +5, N271 and Al187; in charge +4, N271, Al187 and O267; in charge +3, N271 and O267. The energies and levels of such a charge include that rearrangement. With the passivant: In charge +5 and +2 the atoms ended in different forms in HSE06 and r²SCAN, so part of their difference is one of structure. With the passivant: In HSE06 the far atoms' potential fits the model of charge +5 poorly, so its correction is less sure.", "HSE06": 1.99, "HISS": 2.68, "TASK": 0.46, "r²SCAN": 0.8}], "agreement": {"margin": 0.05, "HISS against HSE06": {"on_each_member's_sign": {"agree": 2, "disagree": 0}, "on_each_pair's_order": {"agree": 1, "disagree": 0}, "mean_difference": 0.595, "mean_absolute_difference_as_percent_of_the_mean_size": 40.1, "mean_absolute_difference_in_changes_between_members_as_percent_of_their_mean_size": 18.8}, "TASK against HSE06": {"on_each_member's_sign": {"agree": 1, "disagree": 0, "too_close_to_tell": 1}, "on_each_pair's_order": {"agree": 1, "disagree": 0}, "mean_difference": -1.24, "mean_absolute_difference_as_percent_of_the_mean_size": 83.5, "mean_absolute_difference_in_changes_between_members_as_percent_of_their_mean_size": 57.4}, "r²SCAN against HSE06": {"on_each_member's_sign": {"agree": 2, "disagree": 0}, "on_each_pair's_order": {"agree": 1, "disagree": 0}, "mean_difference": -0.98, "mean_absolute_difference_as_percent_of_the_mean_size": 66.0, "mean_absolute_difference_in_changes_between_members_as_percent_of_their_mean_size": 41.6}}}, {"quantity": "the level +4/+3 with the passivant, in eV over the valence edge of β-Ga₂O₃", "methods_and_checks": ["Plane-wave PAW DFT, with waves that fade out about a cutoff of 510 eV and end at 561, the one k-point (¼, ¼, ¼) and 0.01 eV of Gaussian smearing. The meta-GGA r²SCAN and the screened hybrid HSE06 each relaxed all the atoms, at a fixed lattice. The learned potential PET-MAD proposed the forms. Each defect is in its lowest held charge, and a group such as OH is whole unless a note says otherwise. A layer's band edges are calculated apart, in the same functional on a k-mesh, and lined up by the potential at its inner atoms. They are the bulk material's, and lack a thin layer's confinement, though a monolayer's are those of the lone sheet. A crystal's have r²SCAN's shift from spin–orbit coupling, which nothing else has, and a glass's lie in the tails of its bands. Against 10 measured activation energies of H₂'s reaction with dangling bonds and of the H's loss, with zero-point terms, HSE06 was 0.35 eV off on average (16% of their size). That missed our marks, but beat predicting no change between like cases. The others' mean misses were: HISS 0.36 eV (17%), r²SCAN 0.39 eV (18%). At the Si and Ge of a channel, its barriers counted from H₂ in the gas were on average 0.33 eV too low (21%), and its energies to free an H atom 0.48 eV too high (18%). Some of the measured barriers count from H₂ dissolved in the oxide, which could move that first error by 0.1 eV (6%) either way. Those are all in Si, SiGe, SiC or SiO₂, and no other material's, passivant's or step's energy was checked. r²SCAN's anharmonic X–H stretches were on average 2.6% from 12 measured ones, some of them on free surfaces. That failed our check, as it did no better between like cases than predicting no change. Against 10 measured levels of dangling bonds at Si and SiC under SiO₂, HSE06 was 0.58 eV off on average (28% of the gap). That failed our check, as it did no better between like cases than predicting no change. On Si its +1/0 levels were on average 0.31 eV too low (28%), and its 0/−1 levels 0.13 eV too high (12%). On SiC those of a C adatom over a second-layer C, which may not be the measured centre, were 2.01 eV too high (62%). Against 46 measured levels of main-group defects in bulk crystals, placed in the middle of such stacks' channels, HSE06 gave a value for 43, and was 0.13 eV off on average (7% of the gap). That missed our marks, but beat predicting no change between like cases. Against 24 measured levels of transition metals placed likewise, HSE06 was 0.18 eV off on average (13% of the gap). That passed our check. Against 9 measured levels in insulators, which are less surely assigned, HSE06 gave a value for 7, and was 0.54 eV off on average (8% of the insulator's calculated gap), mostly too low. That missed our marks, but beat predicting no change between like cases. Against 36 measured valence offsets at insulators, HSE06 was 0.73 eV off on average (36% of their size), mostly too low. That missed our marks, but beat predicting no change between like cases. HSE06's isotropic hyperfine couplings were a median of 22% from 9 measured ones. That missed our marks, but beat predicting no change between like cases. For amorphous Al₂O₃ on β-Ga₂O₃(-201), the HSE06 barrier for holes from β-Ga₂O₃ into amorphous Al₂O₃, as a mean over its interfaces, is 0.77 eV (14% of the latter layer's calculated gap) under the median of 3 laboratories' measurements, which span 0.8 eV. On amorphous Al₂O₃ on β-Ga₂O₃(-201): The Al₂O₃ has partly ordered, following the crystal, with its O in five planes, so it is no true glass, though its band edges are taken as the glass's."], "members": [{"member": "2 H", "note": "In HSE06 these two charges are never the lowest together. In HSE06's charge +4 the passivant has left the vacancy's neighbours, and bonds only to O248 and O252. That charge's energies and levels are those of the open vacancy with the passivant beside it. In HSE06's charge +3 the passivant has left the vacancy's neighbours, and bonds only to O248 and O252. That charge's energies and levels are those of the open vacancy with the passivant beside it.", "HSE06": 3.61, "HISS": 4.43, "TASK": 3.05, "r²SCAN": 2.65}, {"member": "N", "note": "In HSE06 these two charges are never the lowest together. In HSE06's charge +3 the passivated vacancy has moved or spread, by the test that the bare one has. Such a charge's energies and levels include that rearrangement. With the passivant: In HSE06 these atoms have left their sites in the clean stack, by up to 3.0 Å: in charge +5, N271 and Al187; in charge +4, N271, Al187 and O267; in charge +3, N271 and O267. The energies and levels of such a charge include that rearrangement. With the passivant: In charge +5 and +2 the atoms ended in different forms in HSE06 and r²SCAN, so part of their difference is one of structure. With the passivant: In HSE06 the far atoms' potential fits the model of charge +5 poorly, so its correction is less sure.", "HSE06": 1.44, "HISS": 2.29, "TASK": 0.24, "r²SCAN": 0.37}], "agreement": {"margin": 0.05, "HISS against HSE06": {"on_each_member's_sign": {"agree": 2, "disagree": 0}, "on_each_pair's_order": {"agree": 1, "disagree": 0}, "mean_difference": 0.835, "mean_absolute_difference_as_percent_of_the_mean_size": 33.1, "mean_absolute_difference_in_changes_between_members_as_percent_of_their_mean_size": 1.4}, "TASK against HSE06": {"on_each_member's_sign": {"agree": 2, "disagree": 0}, "on_each_pair's_order": {"agree": 1, "disagree": 0}, "mean_difference": -0.88, "mean_absolute_difference_as_percent_of_the_mean_size": 34.9, "mean_absolute_difference_in_changes_between_members_as_percent_of_their_mean_size": 29.5}, "r²SCAN against HSE06": {"on_each_member's_sign": {"agree": 2, "disagree": 0}, "on_each_pair's_order": {"agree": 1, "disagree": 0}, "mean_difference": -1.01, "mean_absolute_difference_as_percent_of_the_mean_size": 40.2, "mean_absolute_difference_in_changes_between_members_as_percent_of_their_mean_size": 5.1}}}, {"quantity": "the level +3/+2 with the passivant, in eV over the valence edge of β-Ga₂O₃", "methods_and_checks": ["Plane-wave PAW DFT, with waves that fade out about a cutoff of 510 eV and end at 561, the one k-point (¼, ¼, ¼) and 0.01 eV of Gaussian smearing. The meta-GGA r²SCAN and the screened hybrid HSE06 each relaxed all the atoms, at a fixed lattice. The learned potential PET-MAD proposed the forms. Each defect is in its lowest held charge, and a group such as OH is whole unless a note says otherwise. A layer's band edges are calculated apart, in the same functional on a k-mesh, and lined up by the potential at its inner atoms. They are the bulk material's, and lack a thin layer's confinement, though a monolayer's are those of the lone sheet. A crystal's have r²SCAN's shift from spin–orbit coupling, which nothing else has, and a glass's lie in the tails of its bands. Against 10 measured activation energies of H₂'s reaction with dangling bonds and of the H's loss, with zero-point terms, HSE06 was 0.35 eV off on average (16% of their size). That missed our marks, but beat predicting no change between like cases. The others' mean misses were: HISS 0.36 eV (17%), r²SCAN 0.39 eV (18%). At the Si and Ge of a channel, its barriers counted from H₂ in the gas were on average 0.33 eV too low (21%), and its energies to free an H atom 0.48 eV too high (18%). Some of the measured barriers count from H₂ dissolved in the oxide, which could move that first error by 0.1 eV (6%) either way. Those are all in Si, SiGe, SiC or SiO₂, and no other material's, passivant's or step's energy was checked. r²SCAN's anharmonic X–H stretches were on average 2.6% from 12 measured ones, some of them on free surfaces. That failed our check, as it did no better between like cases than predicting no change. Against 10 measured levels of dangling bonds at Si and SiC under SiO₂, HSE06 was 0.58 eV off on average (28% of the gap). That failed our check, as it did no better between like cases than predicting no change. On Si its +1/0 levels were on average 0.31 eV too low (28%), and its 0/−1 levels 0.13 eV too high (12%). On SiC those of a C adatom over a second-layer C, which may not be the measured centre, were 2.01 eV too high (62%). Against 46 measured levels of main-group defects in bulk crystals, placed in the middle of such stacks' channels, HSE06 gave a value for 43, and was 0.13 eV off on average (7% of the gap). That missed our marks, but beat predicting no change between like cases. Against 24 measured levels of transition metals placed likewise, HSE06 was 0.18 eV off on average (13% of the gap). That passed our check. Against 9 measured levels in insulators, which are less surely assigned, HSE06 gave a value for 7, and was 0.54 eV off on average (8% of the insulator's calculated gap), mostly too low. That missed our marks, but beat predicting no change between like cases. Against 36 measured valence offsets at insulators, HSE06 was 0.73 eV off on average (36% of their size), mostly too low. That missed our marks, but beat predicting no change between like cases. HSE06's isotropic hyperfine couplings were a median of 22% from 9 measured ones. That missed our marks, but beat predicting no change between like cases. For amorphous Al₂O₃ on β-Ga₂O₃(-201), the HSE06 barrier for holes from β-Ga₂O₃ into amorphous Al₂O₃, as a mean over its interfaces, is 0.77 eV (14% of the latter layer's calculated gap) under the median of 3 laboratories' measurements, which span 0.8 eV. On amorphous Al₂O₃ on β-Ga₂O₃(-201): The Al₂O₃ has partly ordered, following the crystal, with its O in five planes, so it is no true glass, though its band edges are taken as the glass's."], "members": [{"member": "2 H", "note": "In HSE06 these two charges are never the lowest together. In HSE06's charge +4 the passivant has left the vacancy's neighbours, and bonds only to O248 and O252. That charge's energies and levels are those of the open vacancy with the passivant beside it. In HSE06's charge +3 the passivant has left the vacancy's neighbours, and bonds only to O248 and O252. That charge's energies and levels are those of the open vacancy with the passivant beside it.", "HSE06": 2.39, "HISS": 2.96, "TASK": 1.32, "r²SCAN": 1.49}, {"member": "N", "note": "In HSE06 these two charges are never the lowest together. In HSE06's charge +3 the passivated vacancy has moved or spread, by the test that the bare one has. Such a charge's energies and levels include that rearrangement. With the passivant: In HSE06 these atoms have left their sites in the clean stack, by up to 3.0 Å: in charge +5, N271 and Al187; in charge +4, N271, Al187 and O267; in charge +3, N271 and O267. The energies and levels of such a charge include that rearrangement. With the passivant: In charge +5 and +2 the atoms ended in different forms in HSE06 and r²SCAN, so part of their difference is one of structure. With the passivant: In HSE06 the far atoms' potential fits the model of charge +5 poorly, so its correction is less sure.", "HSE06": 1.77, "HISS": 2.37, "TASK": 0.94, "r²SCAN": 0.7}], "agreement": {"margin": 0.05, "HISS against HSE06": {"on_each_member's_sign": {"agree": 2, "disagree": 0}, "on_each_pair's_order": {"agree": 1, "disagree": 0}, "mean_difference": 0.585, "mean_absolute_difference_as_percent_of_the_mean_size": 28.1, "mean_absolute_difference_in_changes_between_members_as_percent_of_their_mean_size": 4.8}, "TASK against HSE06": {"on_each_member's_sign": {"agree": 2, "disagree": 0}, "on_each_pair's_order": {"agree": 1, "disagree": 0}, "mean_difference": -0.95, "mean_absolute_difference_as_percent_of_the_mean_size": 45.7, "mean_absolute_difference_in_changes_between_members_as_percent_of_their_mean_size": 38.7}, "r²SCAN against HSE06": {"on_each_member's_sign": {"agree": 2, "disagree": 0}, "on_each_pair's_order": {"agree": 1, "disagree": 0}, "mean_difference": -0.985, "mean_absolute_difference_as_percent_of_the_mean_size": 47.4, "mean_absolute_difference_in_changes_between_members_as_percent_of_their_mean_size": 27.4}}}, {"quantity": "the level +3/+1 with the passivant, in eV over the valence edge of β-Ga₂O₃", "methods_and_checks": ["Plane-wave PAW DFT, with waves that fade out about a cutoff of 510 eV and end at 561, the one k-point (¼, ¼, ¼) and 0.01 eV of Gaussian smearing. The meta-GGA r²SCAN and the screened hybrid HSE06 each relaxed all the atoms, at a fixed lattice. The learned potential PET-MAD proposed the forms. Each defect is in its lowest held charge, and a group such as OH is whole unless a note says otherwise. A layer's band edges are calculated apart, in the same functional on a k-mesh, and lined up by the potential at its inner atoms. They are the bulk material's, and lack a thin layer's confinement, though a monolayer's are those of the lone sheet. A crystal's have r²SCAN's shift from spin–orbit coupling, which nothing else has, and a glass's lie in the tails of its bands. Against 10 measured activation energies of H₂'s reaction with dangling bonds and of the H's loss, with zero-point terms, HSE06 was 0.35 eV off on average (16% of their size). That missed our marks, but beat predicting no change between like cases. The others' mean misses were: HISS 0.36 eV (17%), r²SCAN 0.39 eV (18%). At the Si and Ge of a channel, its barriers counted from H₂ in the gas were on average 0.33 eV too low (21%), and its energies to free an H atom 0.48 eV too high (18%). Some of the measured barriers count from H₂ dissolved in the oxide, which could move that first error by 0.1 eV (6%) either way. Those are all in Si, SiGe, SiC or SiO₂, and no other material's, passivant's or step's energy was checked. r²SCAN's anharmonic X–H stretches were on average 2.6% from 12 measured ones, some of them on free surfaces. That failed our check, as it did no better between like cases than predicting no change. Against 10 measured levels of dangling bonds at Si and SiC under SiO₂, HSE06 was 0.58 eV off on average (28% of the gap). That failed our check, as it did no better between like cases than predicting no change. On Si its +1/0 levels were on average 0.31 eV too low (28%), and its 0/−1 levels 0.13 eV too high (12%). On SiC those of a C adatom over a second-layer C, which may not be the measured centre, were 2.01 eV too high (62%). Against 46 measured levels of main-group defects in bulk crystals, placed in the middle of such stacks' channels, HSE06 gave a value for 43, and was 0.13 eV off on average (7% of the gap). That missed our marks, but beat predicting no change between like cases. Against 24 measured levels of transition metals placed likewise, HSE06 was 0.18 eV off on average (13% of the gap). That passed our check. Against 9 measured levels in insulators, which are less surely assigned, HSE06 gave a value for 7, and was 0.54 eV off on average (8% of the insulator's calculated gap), mostly too low. That missed our marks, but beat predicting no change between like cases. Against 36 measured valence offsets at insulators, HSE06 was 0.73 eV off on average (36% of their size), mostly too low. That missed our marks, but beat predicting no change between like cases. HSE06's isotropic hyperfine couplings were a median of 22% from 9 measured ones. That missed our marks, but beat predicting no change between like cases. For amorphous Al₂O₃ on β-Ga₂O₃(-201), the HSE06 barrier for holes from β-Ga₂O₃ into amorphous Al₂O₃, as a mean over its interfaces, is 0.77 eV (14% of the latter layer's calculated gap) under the median of 3 laboratories' measurements, which span 0.8 eV. On amorphous Al₂O₃ on β-Ga₂O₃(-201): The Al₂O₃ has partly ordered, following the crystal, with its O in five planes, so it is no true glass, though its band edges are taken as the glass's."], "members": [{"member": "H", "note": "In HSE06's charge +3 the passivant has left the vacancy's neighbours, and bonds only to O248. That charge's energies and levels are those of the open vacancy with the passivant beside it. ", "HSE06": 3.22, "HISS": 3.91, "TASK": 2.38, "r²SCAN": 2.29}, {"member": "N", "note": "In HSE06's charge +3 the passivated vacancy has moved or spread, by the test that the bare one has. Such a charge's energies and levels include that rearrangement. With the passivant: In HSE06 these atoms have left their sites in the clean stack, by up to 3.0 Å: in charge +5, N271 and Al187; in charge +4, N271, Al187 and O267; in charge +3, N271 and O267. The energies and levels of such a charge include that rearrangement. With the passivant: In charge +5 and +2 the atoms ended in different forms in HSE06 and r²SCAN, so part of their difference is one of structure. With the passivant: In HSE06 the far atoms' potential fits the model of charge +5 poorly, so its correction is less sure.", "HSE06": 1.69, "HISS": 2.37, "TASK": 0.85, "r²SCAN": 0.72}], "agreement": {"margin": 0.05, "HISS against HSE06": {"on_each_member's_sign": {"agree": 2, "disagree": 0}, "on_each_pair's_order": {"agree": 1, "disagree": 0}, "mean_difference": 0.685, "mean_absolute_difference_as_percent_of_the_mean_size": 27.9, "mean_absolute_difference_in_changes_between_members_as_percent_of_their_mean_size": 0.7}, "TASK against HSE06": {"on_each_member's_sign": {"agree": 2, "disagree": 0}, "on_each_pair's_order": {"agree": 1, "disagree": 0}, "mean_difference": -0.84, "mean_absolute_difference_as_percent_of_the_mean_size": 34.2, "mean_absolute_difference_in_changes_between_members_as_percent_of_their_mean_size": 0.0}, "r²SCAN against HSE06": {"on_each_member's_sign": {"agree": 2, "disagree": 0}, "on_each_pair's_order": {"agree": 1, "disagree": 0}, "mean_difference": -0.95, "mean_absolute_difference_as_percent_of_the_mean_size": 38.7, "mean_absolute_difference_in_changes_between_members_as_percent_of_their_mean_size": 2.6}}}]}